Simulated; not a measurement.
{"material": "amorphous SiO₂/largely crystalline HfO₂ with an oxide layer of 75% W and 25% Pb", "family": "dipole layers between amorphous silica and largely crystalline hafnia", "design": {"dopant": "Pb", "codopant": "W", "share": 75}, "added_cations_1e14_per_cm2": {"Pb": 1.81, "W": 5.44}, "method": "Learned potentials made this structure. NEP89 quenched the two films, and PET-MAD relaxed them, and then, with every mass set to 25 u, melted the middle of the stack at 5000 K, held it at 3200 K for 4.5 ps, cooled it to 1400 K in 9 ps and then to 100 K, and relaxed it. r²SCAN at 500 eV (PAW, Γ point, dipole correction) then relaxed it for up to 12 steps, towards 0.12 eV/Å. Atoms tagged 0 stayed where the potentials put them, and those tagged 2 moved as one body. The undoped stacks' and crystalline oxides' values were calculated beforehand in the DFT code, with the same PAW files. A threshold shift is the vacuum step of a blank, which is the same stack with a layer of HfO₂, less this stack's.", "check_against_measurements": "This method missed its check: for six elements, differences between mean shifts were 0.32 V off, where 0.25 was allowed and predicting no change gives 0.44. That supports a large change's direction, and not its size. The other quantities are unchecked. No measured shift was compared for Pb. No measured shift was compared for W.", "limits": "There is no silicon channel, gate metal or fixed charge, and the layer was put at the interface by hand. The potentials have no explicit long-range electrostatics. PET-MAD's energies favour large dipoles more than r²SCAN's do, so it probably exaggerates differences between layers. The slab's free faces can set its gap. The melt's height is fixed by an assumed volume for each oxide, which the added thickness mostly repeats.", "note": "This is one small glass. Its step scatters from glass to glass by 0.6 to 1.2 V, depending on the layer, so only the mean of many is a prediction. A state's shares are as the DFT code divides it among the atoms, and another division would give other shares.", "zero_of_the_shifts": "The blank only adds HfO₂ to HfO₂, which should shift nothing, yet its vacuum step lies 0.26 ± 0.05 V from that of the stack with no layer, for an unknown cause. So the zero of these shifts is unsure by about that much, and those from the blank were mostly more negative than the measured ones.", "threshold_shift_of_all_cells_V": {"mean": -0.523, "standard_error": 0.065, "cells": 128, "mean_from_the_stack_with_no_layer": -0.258}, "r2SCAN": {"vacuum_step_hafnia_less_silica_eV": -1.003, "slab_gap_eV": 2.839, "highest_filled_state_shares": {"O": 0.96, "Si": 0.0, "Hf": 0.04, "Pb": 0.0, "W": 0.0}, "lowest_empty_state_shares": {"O": 0.36, "Si": 0.0, "Hf": 0.07, "Pb": 0.06, "W": 0.51}, "threshold_shift_V": -0.623, "largest_force_left_eV_per_angstrom": 0.136, "dopants": {"Pb": {"effective_coordination_number": 4.05, "oxygen_bond_angstrom": 2.422, "share_of_its_oxygens_on_Si": 0.0, "share_of_its_oxygens_on_Hf": 0.78}, "W": {"effective_coordination_number": 4.25, "oxygen_bond_angstrom": 1.816, "share_of_its_oxygens_on_Si": 0.07, "share_of_its_oxygens_on_Hf": 0.67}}, "Si_O_Si_bridges": 45, "oxygens_on_one_Si": 6, "O_O_bonds": 0}, "structure_from_the_learned_potentials": {"cell_angstrom": [10.5, 10.5, 31.0], "elements": "O Si O O O O O O O O O O O Si Si Si O O Si Si O O O O Si Si O Si Si O Si O Si O O O O Si O Si Si O O O Si O O O O O Si O O O O O O O Si O Si O Si O O Si Si Si Si O O O O Hf O O O Hf O O O Hf O O Hf O O Hf Hf O O Hf O O O O Hf O O O O Hf Hf O Hf O Hf Hf O Hf O O O Hf O O Hf O O Hf O O O Hf Hf O Hf O O O O Hf Hf O O Hf O O O O O Hf O O O O O Pb W O O W O W W O W O O O Pb O O O O O O O W O O O", "tags": "1001100011101111001100100000111001101100011111010110100111100001110011001211212221112211222111111221212222212112122211212211211122122112211122211111111111111111111111111111", "positions_angstrom": [[6.676, 6.72, 15.415], [8.002, 7.991, 6.318], [7.133, 3.147, 7.689], [7.957, 6.433, 9.545], [1.308, 5.197, 10.729], [8.863, 3.274, 5.782], [6.727, 7.056, 5.932], [1.797, 2.548, 8.768], [9.649, 6.144, 11.593], [5.122, 5.121, 12.906], [3.271, 6.697, 11.382], [3.029, 1.208, 6.854], [0.29, 9.401, 12.032], [5.888, 10.079, 12.244], [9.761, 2.946, 12.092], [2.77, 7.128, 12.866], [7.755, 9.486, 5.657], [6.931, 1.698, 5.432], [5.105, 4.306, 11.538], [3.114, 10.011, 12.056], [6.109, 5.636, 8.065], [7.339, 0.576, 7.793], [10.306, 3.124, 10.577], [2.779, 5.827, 8.67], [5.842, 5.8, 6.477], [6.678, 1.872, 8.56], [9.803, 2.257, 8.237], [6.895, 0.259, 6.234], [4.732, 9.036, 9.769], [1.273, 6.497, 13.034], [0.47, 5.432, 12.072], [10.271, 7.116, 8.449], [10.006, 3.238, 6.919], [2.068, 0.716, 11.988], [5.542, 2.788, 11.829], [5.298, 10.439, 6.236], [6.112, 5.015, 10.509], [6.993, 2.13, 11.656], [10.113, 4.796, 7.364], [2.876, 5.554, 7.07], [8.895, 7.682, 9.108], [7.217, 1.932, 10.06], [8.17, 3.101, 12.199], [5.872, 9.834, 10.611], [8.701, 7.395, 11.892], [10.138, 1.438, 12.526], [8.03, 8.326, 7.903], [3.704, 4.257, 10.707], [1.516, 6.285, 6.485], [4.428, 0.189, 12.641], [0.515, 0.43, 11.621], [4.183, 9.732, 8.402], [7.024, 0.709, 12.448], [0.881, 2.665, 6.269], [4.234, 6.1, 6.347], [8.922, 8.415, 10.588], [2.452, 8.788, 13.022], [3.39, 9.191, 10.698], [2.804, 5.521, 10.274], [3.01, 3.944, 6.877], [10.464, 6.344, 7.026], [6.355, 4.455, 5.662], [4.367, 0.51, 7.44], [0.077, 4.096, 12.904], [0.335, 0.655, 10.035], [6.368, 6.228, 9.506], [2.219, 2.569, 7.188], [7.271, 3.165, 6.076], [0.356, 2.156, 9.42], [5.347, 7.527, 9.635], [9.401, 7.14, 6.019], [5.075, 1.674, 8.342], [7.035, 7.424, 18.092], [9.182, 10.111, 25.14], [3.7, 5.168, 21.574], [0.977, 9.858, 20.047], [5.682, 8.647, 23.746], [9.144, 6.194, 21.491], [2.182, 0.87, 23.56], [2.183, 3.395, 23.748], [7.433, 0.904, 25.515], [5.868, 6.821, 13.588], [3.92, 10.16, 20.781], [10.444, 8.764, 18.075], [7.431, 7.529, 24.036], [3.93, 6.155, 25.507], [5.467, 1.673, 19.605], [5.395, 0.848, 21.484], [2.182, 10.112, 25.141], [3.933, 8.963, 25.567], [9.18, 0.864, 23.557], [3.987, 6.206, 19.7], [7.662, 4.725, 21.455], [5.212, 9.203, 18.51], [8.319, 9.86, 18.726], [7.264, 6.802, 12.196], [9.031, 2.965, 21.142], [3.932, 0.905, 25.511], [2.182, 8.645, 23.749], [2.008, 5.496, 16.011], [5.683, 6.121, 23.555], [3.784, 2.815, 18.982], [3.932, 2.28, 24.04], [9.182, 3.39, 23.751], [5.682, 4.864, 25.136], [7.429, 3.714, 25.566], [3.931, 7.531, 24.038], [0.716, 7.792, 19.771], [7.431, 8.963, 25.563], [1.818, 3.868, 21.338], [4.4, 2.609, 21.934], [0.433, 3.712, 25.566], [7.645, 7.558, 21.913], [5.683, 10.113, 25.14], [9.184, 8.642, 23.748], [0.429, 6.153, 25.516], [7.225, 8.254, 20.038], [1.255, 8.007, 15.201], [9.186, 6.114, 23.555], [2.991, 7.351, 16.272], [2.176, 6.119, 23.557], [3.933, 3.714, 25.566], [2.537, 4.615, 19.349], [7.398, 1.13, 19.189], [0.432, 7.525, 24.041], [5.234, 4.331, 19.702], [5.582, 4.367, 21.742], [5.661, 6.988, 20.317], [0.433, 8.961, 25.568], [7.432, 6.156, 25.508], [7.199, 2.217, 21.877], [2.182, 4.863, 25.139], [7.431, 2.277, 24.041], [9.33, 1.143, 20.118], [5.2, 3.341, 17.242], [0.432, 2.277, 24.04], [5.682, 3.397, 23.746], [4.035, 6.396, 17.692], [7.122, 1.314, 17.193], [0.395, 7.282, 21.74], [5.685, 0.871, 23.559], [9.182, 4.862, 25.14], [0.43, 0.902, 25.512], [6.8, 10.151, 20.702], [8.065, 3.056, 19.316], [0.264, 1.012, 17.641], [6.673, 2.952, 14.814], [2.18, 1.066, 16.244], [6.332, 8.115, 16.573], [1.155, 6.396, 18.393], [7.331, 9.371, 16.03], [10.174, 10.38, 18.835], [2.419, 2.369, 20.319], [0.332, 8.773, 13.85], [1.493, 4.757, 17.565], [9.103, 7.309, 19.818], [5.897, 2.113, 16.099], [10.44, 10.224, 14.627], [3.732, 6.901, 14.129], [4.655, 8.48, 15.939], [7.041, 4.691, 18.215], [10.379, 4.63, 20.813], [2.496, 3.108, 17.364], [0.39, 2.555, 21.993], [2.867, 7.919, 19.943], [3.296, 0.772, 18.338], [10.407, 4.141, 17.414], [5.945, 8.755, 13.125], [3.577, 9.589, 19.043], [9.226, 7.965, 13.4], [4.573, 1.082, 15.552], [2.612, 8.9, 17.571]]}, "structure_after_r2SCAN": {"cell_angstrom": [10.5, 10.5, 31.0], "elements": "O Si O O O O O O O O O O O Si Si Si O O Si Si O O O O Si Si O Si Si O Si O Si O O O O Si O Si Si O O O Si O O O O O Si O O O O O O O Si O Si O Si O O Si Si Si Si O O O O Hf O O O Hf O O O Hf O O Hf O O Hf Hf O O Hf O O O O Hf O O O O Hf Hf O Hf O Hf Hf O Hf O O O Hf O O Hf O O Hf O O O Hf Hf O Hf O O O O Hf Hf O O Hf O O O O O Hf O O O O O Pb W O O W O W W O W O O O Pb O O O O O O O W O O O", "tags": "1001100011101111001100100000111001101100011111010110100111100001110011001211212221112211222111111221212222212112122211212211211122122112211122211111111111111111111111111111", "positions_angstrom": [[6.874, 6.715, 15.34], [8.002, 7.991, 6.318], [7.133, 3.147, 7.689], [7.947, 6.442, 9.541], [1.261, 5.308, 10.702], [8.863, 3.274, 5.782], [6.727, 7.056, 5.932], [1.797, 2.548, 8.768], [9.55, 6.111, 11.665], [5.165, 5.19, 12.945], [3.257, 6.773, 11.345], [3.029, 1.208, 6.854], [0.295, 9.433, 12.059], [5.888, 10.157, 12.234], [9.798, 2.987, 12.082], [2.752, 7.211, 12.821], [7.755, 9.486, 5.657], [6.931, 1.698, 5.432], [5.091, 4.373, 11.583], [3.125, 10.093, 12.04], [6.109, 5.636, 8.065], [7.339, 0.576, 7.793], [10.362, 3.141, 10.573], [2.779, 5.827, 8.67], [5.842, 5.8, 6.477], [6.678, 1.872, 8.56], [9.803, 2.257, 8.237], [6.895, 0.259, 6.234], [4.743, 9.067, 9.776], [1.24, 6.608, 12.978], [0.443, 5.491, 12.067], [10.271, 7.116, 8.449], [10.006, 3.238, 6.919], [2.053, 0.775, 11.97], [5.568, 2.86, 11.837], [5.298, 10.439, 6.236], [6.05, 5.077, 10.51], [7.014, 2.198, 11.651], [10.113, 4.796, 7.364], [2.876, 5.554, 7.07], [8.895, 7.682, 9.108], [7.214, 1.96, 10.056], [8.209, 3.171, 12.146], [5.889, 9.864, 10.606], [8.671, 7.428, 11.914], [10.131, 1.472, 12.527], [8.03, 8.326, 7.903], [3.651, 4.306, 10.804], [1.516, 6.285, 6.485], [4.432, 0.311, 12.583], [0.501, 0.456, 11.629], [4.183, 9.732, 8.402], [7.042, 0.77, 12.432], [0.881, 2.665, 6.269], [4.234, 6.1, 6.347], [8.959, 8.408, 10.586], [2.48, 8.872, 13.019], [3.403, 9.253, 10.698], [2.782, 5.561, 10.283], [3.01, 3.944, 6.877], [10.464, 6.344, 7.026], [6.355, 4.455, 5.662], [4.367, 0.51, 7.44], [0.139, 4.125, 12.89], [0.312, 0.655, 10.039], [6.354, 6.263, 9.499], [2.219, 2.569, 7.188], [7.271, 3.165, 6.076], [0.359, 2.152, 9.416], [5.341, 7.564, 9.602], [9.401, 7.14, 6.019], [5.075, 1.674, 8.342], [7.317, 7.411, 17.985], [9.525, 10.181, 24.989], [4.055, 5.21, 21.421], [1.166, 9.84, 20.023], [6.025, 8.718, 23.596], [9.488, 6.271, 21.336], [2.525, 0.941, 23.409], [2.526, 3.466, 23.598], [7.776, 0.975, 25.365], [5.841, 6.924, 13.637], [4.291, 10.183, 20.623], [10.773, 8.861, 17.914], [7.774, 7.599, 23.886], [4.274, 6.226, 25.357], [5.797, 1.757, 19.472], [5.729, 0.896, 21.348], [2.526, 10.183, 24.99], [4.276, 9.033, 25.417], [9.523, 0.935, 23.406], [4.342, 6.275, 19.568], [7.993, 4.801, 21.324], [5.56, 9.269, 18.27], [8.64, 9.939, 18.576], [7.19, 6.942, 12.175], [9.361, 3.05, 21.004], [4.276, 0.975, 25.361], [2.526, 8.716, 23.598], [2.316, 5.396, 15.822], [6.026, 6.192, 23.404], [4.129, 2.892, 18.848], [4.275, 2.35, 23.89], [9.525, 3.461, 23.601], [6.025, 4.935, 24.986], [7.772, 3.785, 25.416], [4.274, 7.602, 23.887], [1.038, 7.828, 19.554], [7.774, 9.033, 25.412], [2.138, 3.97, 21.21], [4.747, 2.651, 21.786], [0.776, 3.782, 25.416], [8.002, 7.645, 21.748], [6.026, 10.184, 24.989], [9.527, 8.712, 23.598], [0.772, 6.223, 25.366], [7.558, 8.322, 19.892], [1.297, 8.0, 15.19], [9.529, 6.185, 23.405], [3.076, 7.332, 16.255], [2.52, 6.19, 23.407], [4.276, 3.785, 25.415], [2.757, 4.779, 19.223], [7.718, 1.228, 19.038], [0.775, 7.596, 23.891], [5.567, 4.438, 19.522], [5.942, 4.382, 21.591], [5.932, 7.181, 20.211], [0.776, 9.032, 25.417], [7.775, 6.226, 25.357], [7.503, 2.308, 21.72], [2.525, 4.934, 24.989], [7.774, 2.348, 23.891], [9.638, 1.231, 19.99], [5.447, 3.358, 17.068], [0.776, 2.347, 23.89], [6.025, 3.467, 23.595], [4.383, 6.448, 17.56], [7.466, 1.402, 17.049], [0.763, 7.295, 21.537], [6.028, 0.941, 23.408], [9.525, 4.933, 24.989], [0.773, 0.973, 25.361], [7.128, 10.229, 20.532], [8.372, 3.151, 19.177], [0.624, 1.096, 17.598], [6.883, 2.91, 14.628], [2.502, 0.971, 16.175], [6.484, 8.108, 16.51], [1.656, 6.634, 17.944], [7.437, 9.385, 15.933], [10.477, 10.44, 18.746], [2.772, 2.492, 20.19], [0.352, 8.794, 13.871], [1.799, 4.778, 17.427], [9.443, 7.347, 19.634], [6.174, 2.107, 15.968], [10.491, 10.246, 14.663], [3.708, 6.938, 14.067], [4.813, 8.372, 15.775], [7.397, 4.748, 17.95], [10.689, 4.699, 20.638], [2.755, 3.135, 17.29], [0.725, 2.654, 21.846], [3.181, 8.003, 19.736], [3.644, 0.85, 18.255], [10.66, 4.3, 17.369], [5.894, 8.861, 13.148], [3.934, 9.643, 18.886], [9.231, 8.001, 13.41], [4.876, 1.009, 15.501], [2.914, 9.077, 17.41]]}, "run_times": ["melt and quench of 2 cells with the learned potential PET-MAD, 64 runs (172 atoms): 2,232 to 5,396 s each on 4 vCPUs (AMD EPYC, Intel Xeon).", "r²SCAN relaxation, 128 runs (172 atoms): 120 to 1,000 s each on 16 vCPUs (AMD EPYC, Intel Xeon).", "HSE06 single point, 4 runs (172 atoms): 479 to 562 s each on 16 vCPUs (AMD EPYC)."]}